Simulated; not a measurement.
{"formula": "Rb2CeAg2S4", "space_group": "C2/m", "property": "electric field gradients and quadrupole couplings", "method": {"name": "r²SCAN+rVV10", "program": "dft", "known_error": "In our tests on 74 crystals, 83 quadrupole couplings of various elements lay typically 10% from the measured ones, and within 25% four times in five, though small ones can be far off."}, "notes": ["The gradients are for atoms at rest. Vzz is the tensor's principal value of largest size. A coupling is the size of eQVzz/h, for the isotope's tabulated quadrupole moment Q (Stone, IAEA, INDC(NDS)-0833, 2021). A site's number counts its element's sites in the structure's order.", "Spin–orbit coupling is left out, which can move the gradients at and beside Ce. In our tests it moved some heavy elements' by next to nothing, and Bi's in Bi₂Se₃ by over half.", "The remaining notes are on the crystal's structure and ground state.", "r²SCAN leaves the 4f electron of trivalent Ce at the Fermi level, which can make an insulator a metal. A partly filled 4f shell has several states in r²SCAN, and a calculation can end in one that is up to 0.1 eV per atom above the lowest.", "r²SCAN+rVV10 puts Cu's and Ag's filled d levels too high, so such a compound's gap is typically 0.6 to 1.1 eV too narrow, and can close."], "caution": "Some of these results are doubtful; see the notes after them.", "values": {"sites": {"Rb": {"Vzz_1e21_V_per_m2": -2.71, "asymmetry": 0.06, "Vzz_axis": "at 37° to its shortest bond (to S)", "isotope": "87Rb", "quadrupole_coupling_size_MHz": 8.75, "highest_NQR_line_MHz": 4.38}, "Ag": {"Vzz_1e21_V_per_m2": 1.49, "asymmetry": 0.84}, "Ce": {"Vzz_1e21_V_per_m2": null}, "S1": {"Vzz_1e21_V_per_m2": -4.62, "asymmetry": 0.87, "isotope": "33S", "quadrupole_coupling_size_MHz": 7.76, "highest_NQR_line_MHz": 4.34}, "S2": {"Vzz_1e21_V_per_m2": 3.74, "asymmetry": 0.12, "isotope": "33S", "quadrupole_coupling_size_MHz": 6.28, "highest_NQR_line_MHz": 3.15}}}, "structure": {"cell": {"a": 14.985, "b": 4.14, "c": 7.806, "beta": 109.79}, "sites": [["Rb", "4i", 0.1352, 0, 0.5662], ["Ag", "4i", 0.3201, 0, 0.0173], ["Ce", "2a", 0, 0, 0], ["S", "4i", 0.1922, 0, 0.1869], ["S", "4i", 0.4887, 0, 0.231]], "relaxed_in": "r²SCAN+rVV10", "starting_structure": "a calculated one from the Alexandria database"}, "ground_state": {"method": "r²SCAN+rVV10", "program": "dft", "energy_above_hull_meV_per_atom": 0, "magnetic_order": "none"}, "notes_on_the_results": {"notes": ["In 10²¹ V/m², Vzz comes out as +9.91 (asymmetry 0.36) at Ce. That isn't given as a value, since the f shell may be partly filled, and this calculation can't be relied on for which of its orbitals are filled.", "Where the asymmetry is near 1, Vzz's sign and axis say little.", "The remaining notes are on the crystal's structure and ground state.", "Its Ce comes out tetravalent, with no moment, which is doubtful in a compound without N, O, F or Cl: in our tests Ce was trivalent in all 30 such compounds that had a gap and a measured structure, though most of their formulas ask for that. So the real crystal, if it exists, may have moments on Ce, and then a narrower gap or none, whatever the method's usual error."]}, "run_times": {"this_property": ["r²SCAN+rVV10 single point with electric field gradients (9 atoms, 200 k-points): 22 s on 16 vCPUs (Intel Xeon)."]}}